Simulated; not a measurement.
{"formula": "C12H28N12O2", "space_group": "P-1", "property": "spin–orbit splittings at the band edges", "method": {"name": "r²SCAN with spin–orbit coupling", "program": "dft", "known_error": "In our tests on 11 semiconductors with no atom heavier than tellurium, r²SCAN's split-off energies were typically 5% under the measured ones (in Carrier and Wei, arXiv:cond-mat/0403409), while its gaps are usually too narrow, and its spin splittings have had only one test against measurement (Sakano et al., arXiv:1205.3005)."}, "notes": ["The bands, and so the gap, were made self-consistent with spin–orbit coupling, with no atom moved.", "The crystal has an inversion, which with time reversal keeps every level twofold, so no band's spins are split.", "Coordinates of k are in the reciprocal axes of the conventional cell.", "The remaining notes are on the crystal's structure and ground state.", "In a crystal of molecules, the gap in r²SCAN+rVV10 was typically 35 to 45% narrower than by G₀W₀ in our tests."], "values": {"r²SCAN_gap_without_the_coupling_eV": 2.32, "r²SCAN_gap_with_the_coupling_eV": 2.32, "valence_top_at": "zone-boundary point k = (0, 0.5, 0)", "conduction_bottom_at": "zone-boundary point k = (0, 0.5, 0.5)", "valence_spin_splitting_meV": 0, "valence_spin_splitting_coefficient_α_eV_Å": 0, "conduction_spin_splitting_meV": 0, "conduction_spin_splitting_coefficient_α_eV_Å": 0}, "structure": {"cell": {"a": 5.386, "b": 8.203, "c": 10.197, "alpha": 78.97, "beta": 85.45, "gamma": 80.03}, "sites": [["C", "2i", 0.0178, 0.2781, 0.0683], ["C", "2i", 0.1178, 0.8645, 0.6637], ["C", "2i", 0.147, 0.3164, 0.1822], ["C", "2i", 0.1886, 0.2685, 0.4239], ["C", "2i", 0.1924, 0.5616, 0.6704], ["C", "2i", 0.4569, 0.8904, 0.1617], ["H", "2i", 0.0109, 0.1429, 0.0811], ["H", "2i", 0.0261, 0.027, 0.3269], ["H", "2i", 0.085, 0.2566, 0.5204], ["H", "2i", 0.0976, 0.4525, 0.6804], ["H", "2i", 0.14, 0.3108, 0.9789], ["H", "2i", 0.1773, 0.4469, 0.1638], ["H", "2i", 0.2102, 0.8785, 0.5642], ["H", "2i", 0.2555, 0.8472, 0.7392], ["H", "2i", 0.279, 0.3801, 0.4061], ["H", "2i", 0.288, 0.5866, 0.5722], ["H", "2i", 0.2977, 0.6683, 0.0165], ["H", "2i", 0.3217, 0.5452, 0.7499], ["H", "2i", 0.327, 0.1561, 0.4184], ["H", "2i", 0.3297, 0.2348, 0.1923], ["O", "2i", 0.2276, 0.6279, 0.9444], ["N", "2i", 0.0052, 0.2886, 0.3171], ["N", "2i", 0.2992, 0.6915, 0.2844], ["N", "2i", 0.3359, 0.7612, 0.1577], ["N", "2i", 0.3954, 0.7752, 0.3628], ["N", "2i", 0.4671, 0.9925, 0.9435], ["N", "2i", 0.4963, 0.9004, 0.2881]], "relaxed_in": "r²SCAN+rVV10", "starting_structure": "a measured one from the Crystallography Open Database"}, "ground_state": {"method": "r²SCAN+rVV10", "program": "dft", "energy_above_hull_meV_per_atom": 260, "magnetic_order": "none"}, "notes_on_the_results": {"notes": ["Without the coupling, neither edge is a threefold level that lies clear of the other bands, so no split-off energy is given.", "The remaining notes are on the crystal's structure and ground state.", "Its volume ends 6% smaller than in the measured structure from which it began. The calculation leaves out thermal and zero-point expansion."]}, "run_times": {"this_property": ["r²SCAN single point, 2 runs (54 atoms): 8 s (24 k-points) and 17 s (96 k-points) on 16 vCPUs (AMD EPYC).", "r²SCAN single point with band energies, 2 runs (54 atoms, 24 k-points): 14 s (bands at 61 k-points) and 20 s (bands at 109 k-points) on 16 vCPUs (AMD EPYC).", "r²SCAN+SOC single point with band energies (54 atoms, 24 k-points, with a search for the band edges over many further k-points): 20 s on 16 vCPUs (AMD EPYC).", "Together these used 21 vCPU-minutes."]}}